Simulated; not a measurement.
{"fragment": "H", "formula": "H", "covered_by": "N(CH3)2*, 5 in the cell, or 3.7 a nm²", "face": "Mo₃Si(110)", "about": "Part of a network of reactions for the thermal atomic layer deposition of Mo3Si on itself. The slab was cut from the crystal at rev-vdW-DF2's lattice (a = 4.891 Å), and is 6.7 Å thick, with its lowest 44% of atoms held and Si outermost. In rev-vdW-DF2 it had the lowest surface energy of 15 endings of 5 low-index faces that aren't polar, each in its smallest cell, at chemical potentials midway between those of the film's equilibria with its two neighbouring solids. In rev-vdW-DF2's tests of this slab with Cl, CO and an adatom, a finer k-mesh than the energies' moved an energy of adsorption by up to 0.008 eV (0.5%), a wider cell (where the site was the same) by 0.005 eV (0.3%), and more held layers by 0.05 eV (3.1%), where the percentages are of those energies' mean size.", "method": "Plane-wave PAW DFT in our DFT code. rev-vdW-DF2 made the structures and vibrations, from starts that learned potentials proposed, and r²SCAN+rVV10, optB88-vdW and RPBE are single points on those structures. optB88-vdW is close kin to rev-vdW-DF2, so their agreement shows little. RPBE has no dispersion, so it binds large fragments too weakly, to the slab and to each other. A star marks what is adsorbed. Energies are electronic, with no zero-point energy unless they say so. PET-MAD ran with D3 dispersion. The slab is Mo48Si24, with its lowest 32 atoms held, in a cell of 1.35 nm² by 22.5 Å, with a dipole correction. Its k-mesh is 2×2 shifted for structures and 3×3 shifted for energies, which are extrapolated from a Gaussian smearing of 0.2 eV. Each energy had a search for lower electronic states. rev-vdW-DF2's also tested for a magnet, and the other methods have spin only where it found one. In a bond or a structure the slab's atoms are marked (s) and the layer's (l), and z is from the slab's highest atom under the layer alone. Atoms count as bonded within 1.22 times the sum of their covalent radii plus 0.1 Å, and hollows of different stacking aren't told apart. Wavenumbers are with the slab held still, so by the reduced mass the stretch of a bond to one of its atoms is too low, by up to about half where that atom is much the lighter. The layer is held still too, so the stretch of a heavy atom's bond to one of its light atoms can be several times too low. The layer's copies are spectators, and whatever the equation names is added to them. Every structure has that same count, which stay whole on the slab but are arranged anew, and its energy is taken against the layer alone, as its own search arranged it, which needn't be the lowest way. What is added can squeeze the spectators into the rest of a small cell, which can cost more than on a wide face at this coverage. Only a metal atom that is added, bare or in a complex, may bond to spectators, and not if one of its ligands is their like. Any other bond to one counts as another species, and so as another step. Whether such a layer would form, or last at a process's temperature, isn't tested here.", "the_layer_alone_in_rev-vdW-DF2": {"copies_by_their_bonds": {"N to 1 Mo and 1 Si": 3, "N to 1 Si": 2}}, "known_errors": ["Against 9 binding energies of H, O and small molecules on Ru, Rh and Ir, derived from measurements, the mean absolute error was 0.33 eV (29% of the mean size) in rev-vdW-DF2, 0.49 (43%) in r²SCAN+rVV10, 0.33 (29%) in optB88-vdW and 0.29 (25%) in RPBE. In rev-vdW-DF2, all of them were too strong. RPBE's error is mostly that of NH₃ and two alkanes, which it binds too weakly or not at all. In rev-vdW-DF2, 7 differences between them of over 0.2 eV (0.61 on average) were 25% off, and 100% had the right sign. So rev-vdW-DF2 missed our pass mark (0.2 eV and 25%, with differences under 50% off and 85% right in sign). Trends between faces are barely tested. No measured case had a halogen, a precursor or a large ligand, or was on Mo or a compound.", "That check is of clean faces. Among spectators only two values were checked, water's binding among O on Ru and CO's barrier to burning among O on Rh (with 0.44 of a layer, against the measured 0.5), and the mean absolute error was 0.18 eV (20% of the mean size) in rev-vdW-DF2, 0.33 (37%) in r²SCAN+rVV10, 0.18 (21%) in optB88-vdW and 0.27 (30%) in RPBE. These are too few for a pass.", "A lower arrangement may exist. A fragment that is no step's reactant has seldom had such a start.", "Of 161 random states and tops on covered faces, a search twice as long from another seed found one lower by over 0.1 eV for 29 (18%), by 1.12 eV at most, and only a higher one for 25. It found one for 1 of the 2 that had none.", "In 14 random cases with no spin in the narrower cells, VASP's r²SCAN+rVV10 gave the saddles' heights over their two ends within 0.008 eV of this program's on average (1.0% of their mean size), and 0.04 eV at worst."], "search": "The learned potential PET-MAD relaxed 64 starts, and then 32 changes to the lowest. Some were set aside, as a spectator broke up (3 starts). Another learned potential relaxed the lowest again. DFT relaxed 5 of the proposed structures.", "reaction": "0.5 H2(g) → H*", "its_energy_eV": {"covered": {"rev-vdW-DF2": -0.12, "r²SCAN+rVV10": -0.18, "optB88-vdW": -0.05, "RPBE": 0.06, "range": "0.24 eV, 234% of their mean size (0.13 eV without RPBE)", "signs": "differ, but only by RPBE's"}, "clean": {"rev-vdW-DF2": -0.09, "r²SCAN+rVV10": -0.14, "optB88-vdW": -0.02, "RPBE": 0.07}}, "rise_from_the_clean_face_eV": {"rev-vdW-DF2": -0.03, "r²SCAN+rVV10": -0.04, "optB88-vdW": -0.03, "RPBE": 0.0, "range": "0.04 eV, of values near zero (0.01 eV without RPBE)", "signs": "too near zero to tell"}, "in_rev-vdW-DF2": {"bonded": "H to 3 Mo", "bonded_on_the_clean_face": "H to 3 Mo", "bonds_to_the_slab_Å": {"H1–Mo(s)": [1.9, 1.93, 1.95]}, "bader_charge_e": -0.38, "work_function_eV": {"the_layer_alone": 3.42, "with_it": 3.41}, "wavenumbers_cm-1": "879 908 1300", "to_the_nearest_spectators_Å": ["H1–H(l) 2.52", "H1–N(l) 3.16", "H1–H(l) 3.18"], "structure_Å": "H1 0.00 0.00 -0.40; Mo(s) 0.69 -1.21 -1.73; Mo(s) -1.35 0.21 -1.72; Mo(s) 1.10 1.54 -0.85; H(l) 1.09 -1.30 1.47; N(l) -1.31 1.95 1.72; H(l) 1.76 1.60 1.72"}, "run_times": ["a search for a fragment's layers with the learned potential PET-MAD (162 atoms): 3,865 s on 16 vCPUs (AMD EPYC).", "anneals by molecular dynamics, and relaxations with a learned potential, and not DFT (117 atoms): 123 s on one shared H100.", "relaxations with a learned potential, and not DFT, 2 runs (117 to 118 atoms): 2 s each on one shared H100.", "rev-vdW-DF2 relaxation of a slab in our DFT code, 10 runs (117 to 118 atoms): 89 to 583 s each on 16 vCPUs (AMD EPYC, Intel Xeon).", "rev-vdW-DF2 single point on a slab in our DFT code, with a search for lower electronic states, 5 runs (117 to 118 atoms): 31 to 382 s each on 16 vCPUs (AMD EPYC).", "a search for a fragment's poses with the learned potential PET-MAD (73 atoms): 51 s on 16 vCPUs (AMD EPYC).", "a search for a fragment's poses among spectators with the learned potential PET-MAD (118 atoms): 522 s on 16 vCPUs (Intel Xeon).", "r²SCAN+rVV10 single point on a slab in our DFT code, with a search for lower electronic states, 2 runs (117 to 118 atoms): 382 to 651 s each on 16 vCPUs (Intel Xeon).", "optB88-vdW single point on a slab in our DFT code, with a search for lower electronic states, 2 runs (117 to 118 atoms): 50 to 51 s each on 16 vCPUs (AMD EPYC).", "RPBE single point on a slab in our DFT code, with a search for lower electronic states, 2 runs (117 to 118 atoms): 67 to 68 s each on 16 vCPUs (Intel Xeon).", "rev-vdW-DF2 force constants of an adsorbate by finite differences in our DFT code (118 atoms): 85 s on 16 vCPUs (AMD EPYC)."]}